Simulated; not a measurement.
{"formula": "Ba3Zn2In2Ge4", "space_group": "P-3m1", "property": "optical response and colour of a metal", "method": {"name": "r²SCAN", "program": "dft", "known_error": "In our tests on 21 metals, its reflectance near 633 nm missed the measured one by 4 percentage points in the median, but by 19 to 28 in copper, TiN and AuAl₂, and in an earlier test by 38 in VN."}, "notes": ["The spectrum is that of independent particles, without local fields or spin–orbit coupling. The free electrons' damping isn't calculated, but taken as 0.1 eV. The transitions between bands are smeared by 0.1 eV, and their lifetimes, which would smooth peaks and dips, are left out.", "A reflectance is a flat surface's at normal incidence, and the colour is that of its mirror reflection in daylight. They and ε are means over polarisations. The film is free-standing and has that mean ε, and the sunlight is AM1.5G. The sphere is far smaller than the wavelength, and a value for a range is a mean over photon energy. The dip is the lowest clear local minimum from 390 to 750 nm, and its place is only rough."], "caution": "Some of these results are doubtful; see the notes after them.", "structure": {"cell": {"a": 4.495, "c": 17.621}, "sites": [["Ba", "1a", 0, 0, 0], ["Ba", "2c", 0, 0, 0.2736], ["Zn", "2d", "1/3", "2/3", 0.1378], ["In", "2d", "1/3", "2/3", 0.5597], ["Ge", "2d", "1/3", "2/3", 0.3938], ["Ge", "2d", "1/3", "2/3", 0.8634]], "relaxed_in": "r²SCAN", "starting_structure": "a calculated one from the Alexandria database"}, "values": {"unscreened_plasma_energy_of_free_electrons_eV": null, "polarisation_of_plasmon_and_onset": "none, as they are those of the mean ε", "lowest_plasmon_eV": null, "interband_onset_eV": null, "reflectance_percent": {"450 nm": 46, "550 nm": 45, "633 nm": 45, "650 nm": 47}, "permittivity_at_633_nm": {"ε1": 6.1, "ε2": 16}, "dip_in_reflectance": {"wavelength_nm": 490, "reflectance_percent": 42}, "interband_ε2": {"0.5 eV": 7.2, "0.75 eV": 7.5, "1 eV": 8.4, "1.25 eV": 16, "1.5 eV": 25, "2 eV": 15, "3 eV": 15, "5 eV": 6.1}, "colour_CIELAB": {"L*": 73, "a*": 1, "b*": -1, "C*": 2}, "sunlight_absorbed_by_an_opaque_piece_percent": 53, "daylight_through_a_10_nm_film_percent": 28, "width_of_hyperbolic_range_eV": 0.0, "absorption_of_a_small_sphere_in_water_um2_per_um3": {"400 to 700 nm": 12, "700 to 1350 nm": 3.1}, "mean_interband_ε2_from_800_to_2500_nm": 13}, "ground_state": {"method": "r²SCAN", "program": "dft", "energy_above_hull_meV_per_atom": 32, "magnetic_order": "none"}, "notes_on_the_results": {"notes": ["In this method it is a semimetal, whose few free carriers depend on how the Fermi level is smeared. Their plasma energy comes out about 1.2 eV (1.4 across c and 0.6 along c), which is too rough to count as a value, and the plasmon gets none either.", "Up to 8 eV, the mean ε₂ of the transitions between bands has a local peak of 25 at 1.6 eV. It is already over 1 at 0.3 eV, the lowest energy that is looked at, so no onset is given.", "At 633 nm, depending on the polarisation, it reflects 47% across c and 42% along c, a contrast of 4 points by the unrounded values.", "The absorption of a small sphere of it in water has no strong, clear peak between 0.5 and 5 eV, but rises to 93 μm² per μm³ by 5 eV. The sphere's plasmon needs ε₁ near −3.5 and a small ε₂.", "From 2.89 eV to 4.27 eV, ε₁ is negative for one polarisation and positive for another, and that is the widest of several such stretches. But to count as hyperbolic it has to be larger in size than ε₂ in both, and no such range is 0.05 eV wide. Within that stretch it comes nearest at 4.04 eV, where ε is −5.7 + 11i across c and 5.9 + 12i along c."]}, "run_times": {"this_property": ["r²SCAN single point with independent-particle optics (11 atoms, 225 k-points, 167 bands, k·p interpolation between the k-points): 2.1 min on 4 vCPUs (AMD EPYC)."]}}